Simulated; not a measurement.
{"formula": "K2Pb(SO4)2", "space_group": "R-3m", "property": "effective masses", "method": {"name": "r²SCAN without spin–orbit coupling or phonons, as the bare bands' conductivity masses, averaged over each edge's carriers at 300 K", "program": "The DFT code and BoltzTraP2 26.3.1"}, "notes": ["A carrier's mass is the harmonic mean over directions.", "The distance to the next band is the least at one k-point, among the states within 0.1 eV of the edge.", "Spin–orbit coupling on its heavy atoms can change the masses markedly.", "Coordinates of k are in the reciprocal axes of the conventional cell.", "The remaining notes are on the crystal's structure and ground state.", "The gap in r²SCAN is typically 20 to 30% too narrow, by our tests.", "With spin–orbit coupling a gap in r²SCAN is usually too narrow, so it needn't be nearer the real one than the gap without."], "caution": "Some of these results are doubtful; see the notes after them.", "values": {"electron_mass_mₑ": 1.2, "electron_masses_by_direction_mₑ": {"in the ab plane": 1.0, "along c": 1.6}, "electron_density_of_states_mass_mₑ": 2.5, "effective_density_of_conduction_states_at_300_K_per_cm3": 9.8e+19, "conduction_bottom_at": "zone-boundary point k = (0.5, 0, 0.5)", "distance_to_the_next_conduction_band_eV": 0.93, "hole_mass_mₑ": 3.3, "hole_masses_by_direction_mₑ": {"in the ab plane": 2.4, "along c": 14}, "hole_density_of_states_mass_mₑ": 9.2, "effective_density_of_valence_states_at_300_K_per_cm3": 7e+20, "valence_top_at": "near k = (0.31, 0.38, 0.5)", "distance_to_the_next_valence_band_eV": 0.24}, "structure": {"cell": {"a": 5.495, "c": 20.831}, "sites": [["K", "6c", 0, 0, 0.2019], ["Pb", "3a", 0, 0, 0], ["S", "6c", 0, 0, 0.4022], ["O", "6c", 0, 0, 0.3315], ["O", "18h", 0.1471, 0.8529, 0.5734]], "relaxed_in": "r²SCAN", "starting_structure": "a measured one from the Crystallography Open Database"}, "ground_state": {"method": "r²SCAN", "program": "dft", "energy_above_hull_meV_per_atom": 0, "magnetic_order": "none"}, "notes_on_the_results": {"notes": ["The valence band comes within 0.02 eV of its top at a point near k = (0.29, 0.35, 1) too.", "The remaining notes are on the crystal's structure and ground state.", "Learned potentials relaxed some other structures of this formula and put them higher, and DFT didn't calculate them, so one may still be lower."], "on_the_method": {"known_error": "We have no test on bands as narrow as its holes', whose masses depend strongly on the functional, and whose real carriers often hop as small polarons."}}, "run_times": {"this_property": ["r²SCAN single point with band energies, 2 runs (13 atoms, 108 k-points): 7 s (bands at 1 k-point) and 10 s (bands at 40 k-points) on 4 vCPUs (AMD EPYC).", "r²SCAN single point with band energies, 4 runs (13 atoms, 108 k-points): from 8 s (bands at 199 k-points) to 12 s (bands at 320 k-points) on 16 vCPUs (AMD EPYC), summing to 38 s.", "BoltzTraP2, band interpolation and Boltzmann transport (13 atoms, 5 bands, 434 irreducible k-points): 6 s on 4 vCPUs (AMD EPYC).", "Together these used 12 vCPU-minutes."]}}